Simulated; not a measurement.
{"formula": "Hf4ZrC5", "space_group": "I4/m", "property": "band gap", "method": {"name": "HSE06, without phonons or spin–orbit coupling", "program": "dft", "known_error": "In our tests HSE06 closed several narrow gaps, of up to 0.3 eV, and an optical one of 0.75 eV. A zero can also be false where the real crystal has a lower symmetry."}, "values": {"band_gap_eV": 0.0}, "structure": {"cell": {"a": 7.36, "c": 4.654}, "sites": [["Hf", "8h", 0.1998, 0.3997, 0], ["Zr", "2a", 0, 0, 0], ["C", "2b", 0, 0, 0.5], ["C", "8h", 0.1007, 0.6982, 0]], "relaxed_in": "r²SCAN", "starting_structure": "a calculated one from the Alexandria database"}, "ground_state": {"method": "r²SCAN", "program": "dft", "energy_above_hull_meV_per_atom": 3, "band_gap_eV": 0.0, "band_gap_with_spin_orbit_eV": 0.0, "magnetic_order": "none"}, "run_times": {"this_property": ["HSE06 single point with band energies (10 atoms, 6×6×6 k-mesh, bands at 7 k-points): 3.0 min on 16 vCPUs (AMD EPYC)."]}}